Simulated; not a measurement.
{"formula": "InTe", "space_group": "Fm-3m", "property": "the optical frequencies, with the atoms that move in each", "method": {"name": "lattice dynamics at Γ, starting from the crystal as relaxed in LAK", "program": "VASP 6.6.1", "run_in": "LAK", "as_run": ["VASP calculated the vibrations at Γ from displacements in LAK, for the relaxed crystal."], "in_general": "The harmonic frequencies at the zone centre of the primitive cell are calculated in the ground state's own method and magnetic order, for a metal or an insulator. They leave out the longitudinal shift, anharmonicity and the rest of the zone, so they can't show that a crystal is stable. Against 15 or more crystals' measurements, r²SCAN's and HSE06's highest frequency was typically 2 or 3% off, more if soft. Our DFT code gives the force constants, or VASP the forces on displaced atoms, from which our own scripts take them. The scripts impose the crystal's symmetry and the acoustic sum rule, and find the modes."}, "notes": ["VASP calculated the vibrations at Γ from displacements in LAK, for the relaxed crystal."], "values": {"lowest_optical_vibration_at_Γ_in_cm⁻¹": 58, "highest_vibration_at_Γ_without_the_longitudinal_shift_in_cm⁻¹": 58}, "structure": {"cell": {"a": 6.391}, "sites": [["In", "4a", 0, 0, 0], ["Te", "4b", 0.5, 0.5, 0.5]], "relaxed_in": "LAK", "starting_structure": "a measured one from the Crystallography Open Database"}, "notes_on_the_results": {"notes": ["Optical vibrations at Γ in cm⁻¹: 58 (×3). Its kinetic energy is 53% In and 47% Te.", "Each element's frequency in cm⁻¹, if one of its atoms moved in every primitive cell, all in step, with the other atoms held, as a root mean square over sites and directions: In 42 and Te 40. The root mean square of all the frequencies at Γ, with the three acoustic ones as zero, is 41 cm⁻¹."]}, "run_times": {"this_calculation": ["VASP, LAK forces in one displaced cell for Γ phonons, 2 runs (2 atoms, 15×15×15 k-mesh): 90 s each on 16 vCPUs (AMD EPYC)."]}}